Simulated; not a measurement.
{"formula": "Ce2TeS2", "space_group": "P-3m1", "property": "band gap", "method": {"name": "HSE06, without phonons or spin–orbit coupling", "program": "dft", "known_error": "We have no test on such magnets, and in our tests on 44 magnetic insulators of 3d metals HSE06 missed the measured gap by 0.7 eV on average."}, "notes": ["Whether the gap is direct is judged in the zone of the magnetic cell, which is twice as large as the crystal's primitive cell and folds its bands.", "Spin–orbit coupling, which is left out, splits a partly filled f shell, and may change this gap markedly.", "The remaining notes are on the crystal's structure and ground state.", "r²SCAN leaves the 4f electron of trivalent Ce at the Fermi level, which can make an insulator a metal. A partly filled 4f shell has several states in r²SCAN, and a calculation can end in one that is up to 0.1 eV per atom above the lowest.", "r²SCAN+rVV10 can choose the wrong magnetic order, or give one to a crystal that really has none."], "caution": "The crystal's structure or ground state is in some doubt; see the notes after the results.", "structure": {"cell": {"a": 4.665, "c": 7.737}, "sites": [["Ce", "2d", "1/3", "2/3", 0.2661], ["Te", "1a", 0, 0, 0], ["S", "2d", "1/3", "2/3", 0.6368]], "relaxed_in": "r²SCAN+rVV10", "starting_structure": "a calculated one, made by putting other elements into a structure from the Materials Project or the Crystallography Open Database and relaxing it with the learned potential PET-OMat"}, "values": {"band_gap_eV": 2.2, "gap_type": "indirect", "least_direct_gap_eV": 2.66, "band_gap_with_spin_orbit_eV": null}, "ground_state": {"method": "r²SCAN+rVV10", "program": "dft", "energy_above_hull_meV_per_atom": 0, "band_gap_eV": 0.48, "band_gap_with_spin_orbit_eV": 0.45, "magnetic_order": "antiferromagnetic", "kind_of_order_is_decided_in_this_method": false}, "notes_on_the_results": {"notes": ["HSE06 with spin–orbit coupling isn't set up here for magnets. The change that the coupling makes in r²SCAN+rVV10 would leave a gap of 2.17 eV, but what it does to this partly filled shell there needn't hold in HSE06.", "The remaining notes are on the crystal's structure and ground state.", "The magnetic order is undecided, since the states that were compared may fill their orbitals differently."]}, "run_times": {"this_property": ["HSE06 single point with band energies, with its SCF unconverged, 2 runs (10 atoms, 36 k-points, bands at 3 k-points, spin-polarised): 36 to 57 s each on 16 vCPUs.", "PBEsol+U single point, 2 runs (10 atoms, 16 k-points, spin-polarised): 10 to 14 s each on 4 vCPUs (Intel Xeon).", "PBEsol+U search for the lowest filling of the orbitals (10 atoms, 16 k-points, spin-polarised, light settings): 41 s on 4 vCPUs (Intel Xeon).", "HSE06 single point with band energies (10 atoms, 36 k-points, bands at 3 k-points, spin-polarised): 2.8 min on 16 vCPUs (Intel Xeon).", "Together these used 74 vCPU-minutes."]}}